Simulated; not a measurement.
{"material": "amorphous In₆₇Ga₁₇Al₁₆ oxide", "nominal_atomic_percent": {"Al": 6.4, "Ga": 6.8, "In": 26.8, "O": 60.0}, "how_its_cells_were_made": "The learned potential PET-MAD-S 1.6 cooled 6 melts of about 100 atoms (starting temperature 3100 to 3700 K) at 67 to 82 K/ps, with its pressure corrected to DFT's, to 45% of their starting temperature, and then to 300 K in a few ps. VASP, in r²SCAN+rVV10 without spin, then relaxed each glass's atoms and volume at 0 K. Springs kept the hot anions from pairing. So fast a quench leaves more disorder than a real glass has, and the composition may really crystallise or unmix.", "cell": "Number 5 of 6. One cell's values scatter about the glass's.", "atoms_in_the_cell": {"Al": 6, "Ga": 7, "In": 27, "O": 60}, "structure": {"method": "A learned potential's quench, last relaxed in r²SCAN+rVV10 by our DFT code.", "cubic_cell_side_angstrom": 10.923, "positions_angstrom": {"Al": [[3.56, 5.04, 1.89], [8.08, 4.81, 9.27], [0.16, 3.07, 10.33], [5.85, 2.91, 9.43], [9.28, 6.43, 3.0], [6.12, 10.8, 9.94]], "Ga": [[1.0, 4.7, 7.78], [9.78, 5.76, 0.43], [4.04, 8.72, 8.82], [2.28, 10.69, 10.73], [3.41, 2.47, 3.74], [6.24, 2.4, 6.12], [5.67, 10.63, 4.13]], "In": [[1.01, 2.17, 5.39], [0.11, 1.11, 2.16], [8.19, 10.0, 2.28], [3.62, 4.96, 5.39], [9.65, 10.76, 10.35], [3.1, 2.62, 8.37], [2.03, 7.5, 6.82], [6.29, 4.55, 3.7], [7.58, 7.95, 4.84], [9.52, 2.23, 7.69], [4.48, 8.26, 0.75], [6.41, 6.86, 7.33], [9.74, 8.05, 7.54], [1.48, 7.3, 2.88], [4.04, 10.8, 6.64], [4.91, 1.78, 1.41], [10.45, 9.48, 4.7], [4.58, 7.68, 4.33], [0.38, 4.2, 2.89], [7.27, 10.24, 7.24], [1.01, 10.63, 7.79], [8.21, 2.99, 1.09], [7.44, 8.18, 10.35], [8.63, 1.52, 4.51], [4.46, 5.69, 9.51], [2.85, 10.33, 3.04], [9.2, 4.81, 5.78]], "O": [[3.6, 3.28, 2.03], [5.45, 6.07, 5.58], [8.32, 6.28, 10.34], [9.79, 0.05, 3.49], [1.87, 5.46, 2.16], [8.61, 4.13, 7.73], [10.5, 6.85, 1.68], [0.47, 8.82, 6.38], [8.74, 9.44, 5.96], [9.16, 8.24, 3.46], [10.34, 2.62, 3.91], [3.75, 7.02, 8.01], [4.51, 0.97, 3.33], [1.83, 1.19, 3.59], [8.46, 6.66, 6.37], [5.43, 7.67, 9.81], [2.78, 4.5, 7.23], [7.58, 3.44, 5.04], [7.38, 3.42, 10.14], [6.1, 9.69, 0.42], [8.99, 1.09, 1.14], [3.97, 9.75, 4.77], [2.69, 1.46, 6.59], [6.43, 3.17, 2.09], [2.13, 3.7, 4.41], [8.85, 9.15, 0.57], [4.86, 3.21, 4.92], [2.29, 0.76, 9.18], [10.51, 9.56, 8.85], [7.72, 0.02, 9.22], [7.62, 6.16, 3.59], [10.75, 0.83, 6.48], [4.1, 6.09, 0.59], [0.61, 10.76, 0.58], [6.23, 8.93, 3.43], [9.2, 4.69, 1.92], [6.38, 5.29, 8.66], [8.0, 1.38, 6.55], [2.77, 9.4, 7.52], [1.4, 3.64, 9.23], [5.61, 1.45, 10.44], [10.31, 1.71, 9.49], [7.18, 0.52, 3.38], [7.79, 8.3, 8.33], [5.46, 2.46, 7.77], [5.83, 0.51, 5.84], [3.44, 0.19, 1.14], [4.49, 5.6, 3.28], [3.46, 8.27, 2.51], [4.29, 3.65, 9.82], [10.39, 5.67, 4.21], [0.46, 2.92, 1.14], [0.44, 6.44, 7.74], [3.0, 8.99, 10.34], [1.1, 9.21, 3.39], [2.63, 6.86, 4.93], [10.9, 3.66, 6.59], [5.18, 10.22, 8.5], [6.05, 8.63, 6.23], [9.91, 4.39, 10.14]]}}, "density": {"method": "The volume that VASP's r²SCAN+rVV10 gave after the learned potential's quench.", "known_error": "It was 4% from the measured density (root mean square) in 45 oxide glasses and dense films.", "g_per_cm3": 6.0}, "thermal_conductivity": {"method": "Calculated by the harmonic theory of Allen and Feldman, in r²SCAN+rVV10 without spin, by our plane-wave PAW DFT code. That relaxed the cell's atoms again at its volume, to 0.003 eV/Å, and found its force constants by perturbation theory, at 500 eV and Γ. They were interpolated to 4×4×4 wavevectors, with the long-ranged forces of the Born charges. A mode's diffusivity sums its couplings to the others by the heat flux, and we gave that sum's delta function a Gaussian's standard deviation of 1.1 meV, which is four spacings of the lower half of the modes. The modes have Bose–Einstein statistics, and the structure is frozen at every temperature. Anharmonicity, the long free paths of sound waves, any electrons' heat and a film's interfaces are left out.", "known_error": "It usually reads low, and it failed its check on films. For about 55 bulk oxide glasses at room temperature, it gave a median 0.8 of the measured value, and 0.65 to 1.1 for eight in ten. About a quarter of those were measured as diffusivities, which we multiplied by our own heat capacities. For 19 oxide and nitride films the median was 0.8 too, but that range was 0.5 to 1.6, and it predicted the changes between one laboratory's films no better than assuming none. In–Zn and In–Ga–Zn oxides read 0.45 to 0.75, and no oxide of Hf or Zr could be checked. Other temperatures are nearly unchecked, and the cold values can be much lower still, as Si₃N₄'s was at 100 K.", "at_300_k_w_per_m_k": 0.742, "along_x_y_and_z_at_300_k_w_per_m_k": [0.731, 0.779, 0.716], "by_temperature_w_per_m_k": {"100 K": 0.406, "150 K": 0.54, "200 K": 0.633, "250 K": 0.697, "300 K": 0.742, "400 K": 0.797, "500 K": 0.827, "600 K": 0.844}}, "dielectric_response": {"method": "Perturbation theory in r²SCAN+rVV10 by our DFT code, on a shifted 2×2×2 mesh, with the ions' part from the harmonic modes at Γ. One soft mode can dominate that part in a cell.", "known_error": "These weren't themselves checked against measurements. In 356 oxide cells both constants were a median 2% above those of a method in VASP, whose static constant erred by about 25% against measured oxides. That one was 1.6 to 1.8 times too high for five of nine films with much La or Zr, and only 0.4 to 0.6 of the four highest measured constants, those of Nb₂O₅, SrTa₂O₆, LaLuO₃ and a bismuth borate.", "electronic_dielectric_constant": 3.97, "static_dielectric_constant": 13.1, "mean_born_charges_e": {"Al": 2.8, "Ga": 2.87, "In": 3.21, "O": -2.06}}, "run_times": ["r²SCAN+rVV10 relaxation, perturbation theory with a field and Allen–Feldman sums in our DFT code (100 atoms): 662 s on 16 vCPUs (AMD EPYC)."]}